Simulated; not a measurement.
{"title": "Diffusion of Na through Ti₃SiC₂, by Si vacancies", "series": ["Guests in Ti₃SiC₂, on the Si site", "Na in conducting carbides, on a non-metal's site"], "method": "Plane-wave PAW DFT in our DFT code, in a neutral periodic cell of the ideal crystal, of fixed size, at 0 K, with no zero-point energy or spin–orbit coupling. The learned potential PET-OMat-S 1.0 proposed starting structures, and gives none of the values. r²SCAN relaxed them with quicker settings: a 2×2×2 k-mesh, a smearing of 0.2 eV, coarser grids, larger cores for a host's late metals, and plane waves that fade out around 390 eV. r²SCAN's energies are single points at those structures, on a 6×6×4 mesh (interpolated from a coarser one) with that cutoff at 390 eV and a search for lower electronic and magnetic states, and are extrapolated from a smearing of 0.1 eV to none. PBEsol, RPBE and optB86b-vdW gave single points on the coarse mesh, with spin only where r²SCAN has moments and with those structures stretched to each one's own lattice, and take r²SCAN's correction for the mesh.", "search": "The potential found 5 forms and tried 30 paths between them. r²SCAN then made 5 relaxations, screened the saddles that could matter by single points, and made 4 climbing-image elastic bands, from bent starts. No saddle's vibrations were calculated. The search allows one vacancy, within 6.1 Å of the guest, and at most one host atom on a wrong site, so it leaves out clusters of vacancies. This is diffusion through the perfect lattice, while in a real film grain boundaries are often much faster.", "definitions": "The migration barrier is the highest saddle of the lowest path found on which the guest can travel without end, over the defect's lowest form. The pair has to travel as a whole, so the vacancy must also get round the guest, or leave it and come back. A binding energy is positive where the two attract. The activation energies are the highest saddle over the lone guest on its site, with and without the cost of making the vacancy, and hold at low temperature while few guests are paired. But where a vacancy costs less than the binding energy, most guests on these sites are paired in equilibrium, so the one with equilibrium vacancies counts from the pair, and equals the migration barrier. Clusters aren't allowed for. A guest that prefers another sort of site has to pay that difference too. A removed host atom joins its own pure element (hexagonal close-packed Ti; diamond-cubic Si; diamond), so energies for different sites aren't for one equilibrium. A relaxation volume is by how much the defect would swell the crystal at a fixed shape (which the bulk modulus also assumes), and directions are on the conventional cell's three axes.", "known_errors": "Against measurements, the main method's activation energies with equilibrium vacancies, taken at a pure element's chemical potential or midway between the two and not at these records' narrower limits, were 51% off on average (2.25 eV, and at worst 101% too high, for Mo in MoSi₂) for 10 cases in TiC, ZrC, NbC, NiAl, MoSi₂, TiSi₂, CoSi₂ and TiN, and 9 were too high. That misses our mark for the values. The other functionals erred alike. The cell's size and the search's limits explain a part. The rest, which wasn't tested, is probably that real samples are off stoichiometry, and diffuse by clusters of defects or along boundaries. So diffusion in a real film may be many decades faster. The barrier wasn't checked apart from the other terms. In tests, a final mesh 1.6 times as dense moved 9 barriers by 0.01 eV on average (0.4% of their size, and 0.03 eV at most), and 21 vacancies' formation energies by 0.03 eV on average (1.4% of their size, and 0.13 eV at most). Cells of twice the size moved 14 barriers by 0.09 eV on average (3.0% of their size, and 0.39 eV at most), and 12 vacancies' formation energies by 0.07 eV on average (2.3% of their size, and 0.29 eV at most). VASP in our DFT code's place moved 7 barriers by 0.01 eV on average (0.3% of their size, and 0.02 eV at most), and 4 vacancies' formation energies by 0.01 eV on average (0.3% of their size, and 0.02 eV at most). The search can miss a lower path or form. Of 53 routes that a test searched again, twice as hard and with other potentials, 4 ended with a saddle or a resting form over 0.1 eV lower, and 2 with one that much higher, by up to 23% of the barrier. Binding energies are less sure in proportion. The denser mesh moved 7 of them by 0.03 eV on average (9% of their size, and 0.06 eV at most), and the larger cells moved 10 by 0.04 eV (10%, and 0.14 eV at most).", "host": {"name": "Ti₃SiC₂", "structure": "layered MAX phase", "space_group": "P6_3/mmc (194)", "r²SCAN lattice constants, Å": [3.067, 3.067, 17.681], "r²SCAN bulk modulus, GPa": 193, "supercell": "192 sites, at least 12.27 Å from their images", "formation energy, eV per atom": {"r²SCAN": -0.97, "PBEsol": -0.93, "RPBE": -0.86, "optB86b-vdW": -0.93}, "r²SCAN mean Bader charges, e": {"Ti": 1.62, "Si": -1.04, "C": -1.92}}, "values": {"migration barrier, eV": {"r²SCAN": 0.84, "PBEsol": 0.93, "RPBE": 0.82, "optB86b-vdW": 0.88}, "vacancy's formation energy, eV": {"against pure Si": {"r²SCAN": 2.04, "PBEsol": 2.48, "RPBE": 1.96, "optB86b-vdW": 2.3}}, "activation energy with equilibrium vacancies, eV": {"against pure Si": {"r²SCAN": 2.96, "PBEsol": 3.45, "RPBE": 2.83, "optB86b-vdW": 3.24}}, "binding energy of the lowest pair, eV": {"r²SCAN": -0.08, "PBEsol": -0.04, "RPBE": -0.05, "optB86b-vdW": -0.06}, "activation energy at a fixed concentration of vacancies, eV": {"r²SCAN": 0.91, "PBEsol": 0.97, "RPBE": 0.87, "optB86b-vdW": 0.94}, "r²SCAN binding energy of a pair 5.31 Å apart, eV": -0.08, "the path's highest hop that moves the guest": {"in which": "the guest moves 2.99 Å", "its top over the lowest pair, eV": {"r²SCAN": 0.8, "PBEsol": 0.69, "RPBE": 0.69, "optB86b-vdW": 0.7}}, "directions": "That barrier is for travel within the (0 0 1) plane or any equivalent. No way in all three dimensions was established. A vacancy that goes further than 6.1 Å from the guest wasn't tried, and might open more directions at that barrier.", "agreement": "r²SCAN, PBEsol, RPBE and optB86b-vdW put the migration barrier from 0.82 to 0.93 eV, a spread of 13% of r²SCAN's value."}, "rates": {"about": "Each is log₁₀ of a rate in s⁻¹, as ν exp(−E/kT) with that functional's energy. ν is 3.8 THz, the frequency in a sine-shaped well of the limiting hop's r²SCAN height, length and mass. That leaves out the entropy and the number of equivalent hops, which can add two or more decades, and an error of 0.1 eV is 0.75 decades at 400 °C.", "one pair's passages over the highest saddle": {"100 °C": {"r²SCAN": 1.3, "PBEsol": 0.1, "RPBE": 1.5, "optB86b-vdW": 0.7}, "400 °C": {"r²SCAN": 6.3, "PBEsol": 5.7, "RPBE": 6.4, "optB86b-vdW": 6.0}, "800 °C": {"r²SCAN": 8.6, "PBEsol": 8.2, "RPBE": 8.7, "optB86b-vdW": 8.4}}}, "the lowest form, in r²SCAN": {"form": "The guest is on a site of Si, 0.02 Å from its centre. Empty site: Si (5.3 Å from the guest).", "guest's nearest atoms' distances, Å": {"Ti": [2.78, 2.78, 2.8, 2.8, 2.8, 2.8], "Si": [3.01, 3.01, 3.04, 3.04, 3.04, 3.04], "C": [3.6, 3.6, 3.6, 3.6]}, "guest's Bader charge, e": 0.69, "guest's Bader volume, Å³": 7.7, "guest's moment, μB": 0.1, "relaxation volume, Å³": 7.8, "atoms around the guest (x y z from it, Å)": "Ti 1.58 0.91 2.10; Ti 1.58 0.91 -2.10; Ti -1.61 0.91 2.11; Ti -0.01 -1.85 2.11; Ti -1.61 0.91 -2.11; Ti -0.01 -1.85 -2.11; Si -1.49 -2.61 0.00; Si -3.01 0.02 0.00; Si 1.58 2.59 0.00; Si 1.37 -2.71 0.00; Si -1.66 2.55 0.00; Si 3.04 0.07 0.00"}, "the highest saddle, in r²SCAN": {"on a hop in which": "an atom of Si moves 3.09 Å", "that atom's nearest atoms' distances, Å": {"Si": [2.37], "Ti": [2.51, 2.51, 2.81, 2.81, 2.84, 2.84]}, "guest's nearest atoms' distances, Å": {"Ti": [2.78, 2.78, 2.79, 2.79, 2.81, 2.81], "Si": [2.96, 3.0, 3.03, 3.05, 3.08], "C": [3.58, 3.58, 3.61, 3.61]}, "guest's Bader charge, e": 0.67, "guest's Bader volume, Å³": 8.0, "guest's moment, μB": 0.1, "relaxation volume, Å³": 10.5, "atoms around the guest (x y z from it, Å)": "Ti -0.04 -1.81 -2.11; Ti -0.04 -1.81 2.11; Ti 1.57 0.95 -2.11; Ti 1.57 0.95 2.11; Ti -1.62 0.93 -2.11; Ti -1.62 0.93 2.11; Si -1.36 -2.63 0.00; Si 3.00 0.15 0.00; Si -1.61 2.57 0.00; Si 1.61 2.59 0.00; Si -3.08 0.09 0.00"}, "path": {"about": "Energies here are r²SCAN's with the quicker settings, over form A, which is the lowest with the final ones. These hops can be repeated without end, and each round advances the guest by 2.66 Å along [1 -1 0] on average.", "forms": {"A": {"energy, eV": 0.0, "form": "The guest is on a site of Si, 0.02 Å from its centre. Empty site: Si (5.3 Å from the guest)."}, "B": {"energy, eV": 0.21, "form": "The guest is on a site of Si, 0.04 Å from its centre. Empty site: Si (3.0 Å from the guest)."}}, "hops": [{"from": "A", "to": "B", "in which": "an atom of Si moves 3.09 Å", "top, eV": 0.82}, {"from": "B", "to": "B", "in which": "the guest moves 2.99 Å", "top, eV": 0.76}, {"from": "B", "to": "B", "in which": "an atom of Si moves 2.73 Å", "top, eV": 0.52}, {"from": "B", "to": "A", "in which": "an atom of Si moves 3.09 Å", "top, eV": 0.82}]}, "run_times": ["r²SCAN relaxation of the perfect supercell, in our DFT code (192 atoms): 189 s on 16 vCPUs (AMD EPYC).", "r²SCAN single points at the full cutoff, on the fine mesh with a search for lower electronic states, and on the coarse mesh, in our DFT code, 2 runs (191 to 192 atoms): 1,131 to 1,144 s each on 32 vCPUs (AMD EPYC, Intel Xeon).", "single points in PBEsol, RPBE, optB86b-vdW, in our DFT code, 2 runs (191 to 192 atoms): 349 to 435 s each on 8 vCPUs (AMD EPYC, Intel Xeon).", "relaxations of a reference crystal or molecule in each functional, in our DFT code, 10 runs (2 to 12 atoms): 4 to 38 s each on 8 vCPUs (AMD EPYC).", "a search for forms and paths with the learned potential PET-OMat-S 1.0, which only proposes structures (191 atoms): 946 s on 8 vCPUs (AMD EPYC).", "a stretch of the search for the lowest path, which is many r²SCAN relaxations and elastic bands, in our DFT code (191 atoms): 113 s on one H100.", "r²SCAN single points at the full cutoff, on the fine mesh with a search for lower electronic states, and on the coarse mesh, in our DFT code, 6 runs (191 to 192 atoms): 101 to 160 s each on one H100.", "single points in PBEsol, RPBE, optB86b-vdW, in our DFT code, 2 runs (191 to 192 atoms): 41 to 189 s each on one H100.", "a search for single sites' forms with the learned potential PET-OMat-S 1.0, which only proposes structures, 2 runs (191 to 192 atoms): 106 to 1,335 s each on 4 vCPUs (AMD EPYC).", "r²SCAN relaxations of one site, in our DFT code, 2 runs (191 to 192 atoms): 210 to 240 s each on 8 vCPUs (AMD EPYC, AMD EPYC 9755)."]}